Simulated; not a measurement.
{"formula": "InBr3", "space_group": "C2/m", "property": "relaxed structure and ground state", "method": {"name": "BLYP", "program": "dft", "in_general": "The crystal is relaxed with density functional theory in a plane-wave PAW code, using BLYP, a GGA functional, with spin. DFT starts from a learned potential's guess (PET-MAD or PET-OMat) where that lies near the starting structure, and from the starting structure too where the guess goes far. A few collinear magnetic orders are tried wherever a moment survives, and the relaxation keeps the starting symmetry unless such an order lowers it. All this is at 0 K, for perfectly ordered crystals, without zero-point energy, spin–orbit coupling, a Hubbard U or long-range dispersion forces."}, "caution": "Some of these results are doubtful; see the notes after them.", "structure": {"cell": {"a": 7.127, "b": 12.346, "c": 11.697, "beta": 101.13}, "sites": [["In", "4g", 0, 0.1667, 0], ["Br", "4i", 0.18, 0, 0.139], ["Br", "8j", 0.2739, 0.182, 0.861]], "relaxed_in": "BLYP", "starting_structure": "a measured one from the Crystallography Open Database", "before_relaxation": {"space_group": "C2/m", "cell": {"a": 6.646, "b": 11.641, "c": 6.633, "beta": 108.99}, "sites": [["In", "4g", 0, 0.1666, 0], ["Br", "4i", 0.2309, 0, 0.2462], ["Br", "8j", 0.2466, 0.1746, 0.7579]]}}, "values": {"volume_Å3_per_atom": 63.12, "density_g_per_cm3": 2.33, "formation_energy_eV_per_atom": -0.839, "band_gap_eV": 2.44, "least_direct_gap_eV": 2.48, "magnetic_order": "none"}, "measured": ["The calculation began from the structure of COD 1539511 (Staffel and Meyer, Zeitschrift für anorganische und allgemeine Chemie 563, 27, 1988)."], "notes_on_the_results": {"notes": ["Relaxed InBr₃: space group C2/m, 8 atoms in the primitive cell, 63.12 Å³ per atom, 2.33 g/cm³", "Neighbours: In has 6 Br at 2.78 Å [InBr₆ octahedron, angles 84 to 96°]. Br1 has 2 In at 2.78 Å (96° apart). Br2 has 2 In at 2.78 Å (96° apart).", "The strongest bonds, judged by their lengths, form layers.", "DFT ends in this structure from a learned potential's guess, which lay near the starting structure.", "Formation energy: −0.839 eV per atom, from tetragonal In (space group I4/mmm) and solid Br₂ (space group Cmce).", "Magnetism: no moments survive from a start with parallel spins.", "Band gap (BLYP): 2.44 eV, indirect, from a point near k = (0.57, 0.25, 0.06) to Γ. The least direct gap is 2.48 eV, at Γ. Here k is in the reciprocal axes of the conventional cell."], "on_the_method": {"caveats": ["Its layers, chains or molecules are all but unbound in this functional, so its volume probably depends on where the relaxation stopped."]}}, "run_times": {"this_calculation": ["BLYP single point (8 atoms, 32 k-points, spin-polarised): 11 s on 4 vCPUs (AMD EPYC).", "BLYP relaxation, 2 runs (8 atoms): 8 s (24 k-points, cell with vacuum, 2 steps) and 82 s (32 k-points, 29 steps) on 4 vCPUs (AMD EPYC).", "BLYP relaxation (8 atoms, 81 k-points, cell with vacuum, 2 steps): 3 s on 16 vCPUs (AMD EPYC).", "BLYP single point with band energies, 3 runs (8 atoms, 24 k-points, cell with vacuum): from 8 s (bands at 15 k-points) to 40 s (bands at 68 k-points) on 4 vCPUs (AMD EPYC), summing to 64 s.", "Together these used 12 vCPU-minutes."]}}